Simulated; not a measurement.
{"title": "HF replacing OH on (*Si)₃Si(OH), on Si(111), with one OH on each top Si atom", "sort": "exchange of an end group", "process": "chemical etching, by neutral molecules or atoms in a vacuum, with no ions, light or solvent", "equation": "(*Si)₃Si(OH) + HF(g) → (*Si)₃SiF + H₂O(g)", "notation": "A star marks an atom that is bound to the rest of the solid, a dot a dangling bond, and (g) one molecule or atom in the gas.", "surface": "Si(111), with one OH on each top Si atom.", "molecules": ["HF, hydrogen fluoride"], "series": [{"series": "A molecule breaks one of a surface atom's bonds (the proton's relay: none; the surface: Si(111), with one OH on each top Si atom; the site: 1; the bond: to OH; the atom's end groups: (OH); the atom's bonds to the solid: 3)", "what_changes": "the etchant", "here": "HF"}, {"series": "A molecule breaks one of a surface atom's bonds (the etchant: HF; the surface: Si(111), with one OH on each top Si atom; the site: 1; the bond: to OH; the atom's end groups: (OH); the atom's bonds to the solid: 3)", "what_changes": "the proton's relay", "here": "none"}, {"series": "A molecule breaks one of a surface atom's bonds (the etchant: HF; the proton's relay: none; the atom's end groups: (OH); the atom's bonds to the solid: 3; the kind of bond: an end group's)", "what_changes": "the surface and its site", "here": "Si(111), with one OH on each top Si atom; site 1; (*Si)₃Si(OH); bond to OH"}], "method": {"slab": "The slab was cut from the bulk crystal, with 3 bilayers and an H-capped back. The lowest bilayer and its H are held. The best arrangements from annealing with the learned potential PET-MAD-S were at most 0.01 eV lower in DFT. For this record DFT relaxed all but the 27 held atoms of the slab's 81 (Si₅₄H₁₈O₉), in a periodic cell of 11.53 by 11.53 Å at 120° (1.15 nm²) that is 25 Å high.", "dft": "Plane-wave PAW DFT, with a cutoff of 570 eV (around which the plane waves fade out), a 2×2 mesh of k-points shifted from Γ by 0.5 and 0.5 of a step, Gaussian smearing of 0.01 eV and a dipole correction. Each gas is one molecule in a box, at the same cutoff. Structures were converged on r²SCAN+rVV10's own forces, to 0.03 eV/Å unless a doubt says otherwise, by our optimiser, in which a learned potential only chooses the next point. Each energy is then a single point with a search for lower electronic states, magnetic ones included. The values in HSE06-D3(BJ), rev-vdW-DF2, RPBE and ωB97M-V are such single points on r²SCAN+rVV10's structures, and not those methods' own minima or saddles. RPBE has no dispersion term, so can put a state that dispersion binds, as it does a large adsorbed molecule, far too high.", "search": "Paths were searched with the potential PET-MAD (PET-MAD-S 1.6, learned from r²SCAN without spin), with D3(BJ) added. From 1 choice of reacting atoms it relaxed 179 poses with the bonds half made, tried to climb from 26 of them to saddles, and drove the bonds from 16 other starts, and found 34 paths, repeats included. 4 of the lowest paths were then tried in DFT. The record gives one that runs downhill from the gas if there is one, and otherwise the lowest, preferring those without side reactions. Each saddle has a negative curvature in DFT, and was followed down on both sides. A lower path, or another reaction altogether, may exist. Any barrier between the gas and the path's start wasn't searched for in DFT. Beside those counts, a second search from 40 new starts, with another learned potential, offered DFT two further paths. The path that is given came from it. The lowest product was also sought by a second search, from new starts.", "clusters": "A value “on a cluster” is the slab's in ωB97M-V, plus the named method's less ωB97M-V's on H11FOSi4, which is cut from each structure around the reacting atoms, with H on its 9 cut bonds. A gas is its own cluster. Those runs are the DFT code's, all-electron and scalar-relativistic, with the functionals in x2c-TZVPPall with added diffuse functions, and with no counterpoise correction. CCSD(T) is on restricted Hartree–Fock orbitals, with a frozen core and frozen natural orbitals, in x2c-TZVPPall, and MP2 adds the step to x2c-QZVPPall with diffuse functions, without extrapolating. Whatever the cluster leaves out, such as most of a molecule's binding by dispersion, stays the hybrid's. As a test of the cut, the change from r²SCAN+rVV10 to ωB97M-V in the barrier differs by 0.03 eV between cluster and slab, or 4% of that value.", "zero_point_terms": "They are harmonic, from the vibrations of 8 atoms at and around the reacting bonds, with all the others held.", "warnings": "The optimiser's points go through the program's interface for dynamics, which can warn of a trajectory's energy whenever the search jumps to an unrelated structure. A real change of electronic state at a given structure shows against its single point, and is then listed as a doubt."}, "known_errors": ["Where 17 saddles from the same search were set against experiments, mostly for small molecules on silicon and metals, r²SCAN+rVV10's energy from the gas was off by 0.38 eV on average (70% of their mean size), and too low in 16. Against seven measured activation energies of eliminations from silanes, halodisilanes and germanes in the gas, r²SCAN+rVV10 with zero-point terms was off by 0.18 eV on average (8%), and missed our mark on the changes between like reactions (0.28 eV off, or about 100% of their mean size). On those molecules ωB97M-V (7%) and CCSD(T) (5%) met our marks. The highest step of one atom's removal didn't predict the measured activation energies of eight whole etches of Si and SiO₂, and missed our mark. Three of those, all by halogens or their atoms, had a stage for which no path to a stable product was found, and the other five were off by 0.8 eV on average (about 80%).", "In a random 44 steps with a whole barrier, a harder search from another seed moved that by a mean 0.04 eV (3%), and lowered no highest saddle by over 0.05 eV, but in two it found only a barrier 0.3 or 0.5 eV (5 or 48%) higher. Of eight with a partial or stray path, it lowered one by 1.05 eV (75% of those barriers' mean). Of 11 with no barrier, it gave a saddle in one. ", "Energies are electronic ones, extrapolated to no smearing, with no zero-point, thermal or entropy terms and no spin–orbit coupling. They hold for this slab and coverage, and the slab's size wasn't varied for this case."], "doubts": ["The full, ordered layer is an idealised ending."], "reacting_bonds": {"mechanism_searched": "The reacting Si atom gains F, and the O atom from which it parts gains H.", "site_and_mechanism": "directly", "bonds_to_form": ["Si46–F82", "O64–H83"], "bonds_to_break": ["F82–H83", "Si46–O64"]}, "outcome": "One saddle was found on the path.", "values": [{"quantity": "barrier", "definition": "The energy of the saddle less that of the path's start.", "eV": {"r²SCAN+rVV10": 0.81, "CCSD(T) on a cluster": 0.93, "HSE06-D3(BJ)": 0.91, "rev-vdW-DF2": 0.76, "RPBE": 0.98, "ωB97M-V": 0.78}, "agreement": "The slab's 4 methods with dispersion span 0.15 eV, or 19% of r²SCAN+rVV10's value.", "zero_point_term_to_add_eV": {"r²SCAN+rVV10": 0.01}}, {"quantity": "saddle's energy from the gas", "definition": "The energy of the saddle less that of the reactants apart. It's negative where the saddle lies below the gas's level.", "eV": {"r²SCAN+rVV10": 0.01, "CCSD(T) on a cluster": 0.27, "HSE06-D3(BJ)": 0.18, "rev-vdW-DF2": 0.0, "RPBE": 0.58, "ωB97M-V": 0.1}, "agreement": "The slab's 4 methods with dispersion span 0.18 eV.", "zero_point_term_to_add_eV": {"r²SCAN+rVV10": 0.09}}, {"quantity": "reverse barrier", "definition": "The energy of the saddle less that of the path's end.", "eV": {"r²SCAN+rVV10": 0.65, "CCSD(T) on a cluster": 0.84, "HSE06-D3(BJ)": 0.68, "rev-vdW-DF2": 0.56, "RPBE": 0.72, "ωB97M-V": 0.7}, "agreement": "The slab's 4 methods with dispersion span 0.14 eV, or 22% of r²SCAN+rVV10's value.", "zero_point_term_to_add_eV": {"r²SCAN+rVV10": -0.03}}, {"quantity": "adsorption energy", "definition": "The energy of the path's start less that of the reactants apart. It's negative where the gas binds, before it reacts. Only places near the reacting sites were searched.", "eV": {"r²SCAN+rVV10": -0.8, "CCSD(T) on a cluster": -0.66, "HSE06-D3(BJ)": -0.73, "rev-vdW-DF2": -0.76, "RPBE": -0.39, "ωB97M-V": -0.69}, "agreement": "The slab's 4 methods with dispersion agree on the sign, and span 0.11 eV, or 14% of r²SCAN+rVV10's value. RPBE, without dispersion, has the same sign as r²SCAN+rVV10.", "zero_point_term_to_add_eV": {"r²SCAN+rVV10": 0.08}}, {"quantity": "reaction energy", "definition": "The energy of the products apart less that of the reactants apart. It's negative where the step releases energy. The surface after was relaxed from this path's end, and may not be in its lowest form.", "eV": {"r²SCAN+rVV10": -0.32, "CCSD(T) on a cluster": -0.27, "HSE06-D3(BJ)": -0.27, "rev-vdW-DF2": -0.3, "RPBE": -0.37, "ωB97M-V": -0.29}, "agreement": "The slab's 4 methods with dispersion agree on the sign, and span 0.05 eV, or 16% of r²SCAN+rVV10's value. RPBE, without dispersion, has the same sign as r²SCAN+rVV10.", "zero_point_term_to_add_eV": {"r²SCAN+rVV10": 0.02}}, {"quantity": "reaction energy before anything leaves", "definition": "The energy of the path's end less that of the reactants apart.", "eV": {"r²SCAN+rVV10": -0.64, "CCSD(T) on a cluster": -0.56, "HSE06-D3(BJ)": -0.51, "rev-vdW-DF2": -0.56, "RPBE": -0.13, "ωB97M-V": -0.6}, "agreement": "The slab's 4 methods with dispersion agree on the sign, and span 0.13 eV, or 20% of r²SCAN+rVV10's value. RPBE, without dispersion, has the same sign as r²SCAN+rVV10.", "zero_point_term_to_add_eV": {"r²SCAN+rVV10": 0.12}}, {"quantity": "desorption energy of what leaves", "definition": "The energy of the products apart less that of the path's end. It includes the surface's relaxation afterwards, and no barrier to it was searched for.", "eV": {"r²SCAN+rVV10": 0.32, "CCSD(T) on a cluster": 0.29, "HSE06-D3(BJ)": 0.24, "rev-vdW-DF2": 0.26, "RPBE": -0.24, "ωB97M-V": 0.31}, "agreement": "The slab's 4 methods with dispersion agree on the sign, and span 0.08 eV, or 25% of r²SCAN+rVV10's value. RPBE, without dispersion, has the opposite sign to r²SCAN+rVV10.", "zero_point_term_to_add_eV": {"r²SCAN+rVV10": -0.11}}], "rate_constants": {"about": "log₁₀ of rates in s⁻¹ over one saddle at one site, by harmonic transition-state theory. Each takes its method's energies, and r²SCAN+rVV10's quantum vibrations of the atoms that the zero-point terms cover, with those under 50 cm⁻¹ raised to that. The spread is that of the methods with dispersion. It isn't the whole error, since tunnelling, other paths, anharmonic motion and the other atoms' entropy are left out. None is given where a barrier is too low for the theory, or from a molecule that the method binds by under 3kT. They haven't been checked against measurements, and aren't rates of growth or etching.", "tables": [{"of": "From the gas over the saddle. It's for a free site and an ideal gas at 1 Torr, and holds while adsorbed molecules mostly desorb again. None is given where they would mostly fill the site.", "rates": [{"celsius": 25, "log10_per_second": {"r²SCAN+rVV10": null, "CCSD(T) on a cluster": -3.7, "HSE06-D3(BJ)": null, "rev-vdW-DF2": null, "RPBE": -9.0, "ωB97M-V": null}}, {"celsius": 250, "log10_per_second": {"r²SCAN+rVV10": 1.1, "CCSD(T) on a cluster": -1.4, "HSE06-D3(BJ)": -0.5, "rev-vdW-DF2": 1.2, "RPBE": -4.4, "ωB97M-V": 0.3}, "spread_in_decades": 2.6}, {"celsius": 600, "log10_per_second": {"r²SCAN+rVV10": 1.4, "CCSD(T) on a cluster": -0.1, "HSE06-D3(BJ)": 0.4, "rev-vdW-DF2": 1.4, "RPBE": -1.9, "ωB97M-V": 0.9}, "spread_in_decades": 1.5}]}, {"of": "From the path's start over the saddle. The molecule can desorb instead, so this doesn't rank gases by how readily they react.", "rates": [{"celsius": 25, "log10_per_second": {"r²SCAN+rVV10": -1.6, "CCSD(T) on a cluster": -3.6, "HSE06-D3(BJ)": -3.2, "rev-vdW-DF2": -0.7, "RPBE": -4.4, "ωB97M-V": -1.1}, "spread_in_decades": 2.9}, {"celsius": 250, "log10_per_second": {"r²SCAN+rVV10": 4.4, "CCSD(T) on a cluster": 3.3, "HSE06-D3(BJ)": 3.5, "rev-vdW-DF2": 4.9, "RPBE": 2.8, "ωB97M-V": 4.7}, "spread_in_decades": 1.6}, {"celsius": 600, "log10_per_second": {"r²SCAN+rVV10": 7.6, "CCSD(T) on a cluster": 6.9, "HSE06-D3(BJ)": 7.0, "rev-vdW-DF2": 7.9, "RPBE": 6.6, "ωB97M-V": 7.7}, "spread_in_decades": 1.0}]}, {"of": "Backwards from the path's end over the saddle. The molecule can desorb instead, so this doesn't rank gases by how readily they react.", "rates": [{"celsius": 25, "log10_per_second": {"r²SCAN+rVV10": 1.4, "CCSD(T) on a cluster": -1.8, "HSE06-D3(BJ)": 0.8, "rev-vdW-DF2": 3.0, "RPBE": null, "ωB97M-V": 0.6}, "spread_in_decades": 4.8}, {"celsius": 250, "log10_per_second": {"r²SCAN+rVV10": 5.8, "CCSD(T) on a cluster": 4.0, "HSE06-D3(BJ)": null, "rev-vdW-DF2": 6.7, "RPBE": null, "ωB97M-V": 5.3}}]}]}, "notes": ["A separate search over sites and conformers found no product of this equation alone that lies more than 0.05 eV below this path's."], "states": {"about": "All of these are r²SCAN+rVV10's, unless a key names another method. An atom's number is its place in the cell, and a bonded neighbour is any atom within about 1.3 times the sum of the covalent radii, which at a saddle can be a mere contact. Energies count from the surface before the step, with any arriving gas far away. An imaginary wavenumber is from DFT's curvature along a direction that the optimiser's model gave, so its size is a lower limit. Stiff vibrations are the harmonic ones above 1300 cm⁻¹, of the atoms around the reacting bonds alone. Bader's charges are left out where their basins were doubtful, and on a slab with covalent bonds between like atoms, where their signs can mislead. Löwdin's are on another scale, and are too positive by the electrons that their orbitals miss, as their mean shows. A slab's gap and edges are those of the whole thin slab at its k-points, surface states and underside included, so they aren't the material's own. Those points omit Γ, so they can overstate even the slab's gap, and serve only to compare states. Where a molecule has no bound empty level, its LUMO is a state of its box. The dipole is the whole cell's, and is positive where its positive end is on top.", "in_order": [{"state": "the surface before the step", "is": "a minimum", "lengths_Å": {"Si46–O64": 1.67}, "stiff_vibrations_per_cm": [3799], "bonded_neighbours_Å": {"Si46": "O64 1.67, Si45 2.34, Si37 2.35, Si43 2.35", "O64": "H65 0.96, Si46 1.67"}, "loewdin_charges_e": {"Si46": 0.63, "O64": -0.75, "mean of all atoms": 0.04}, "gap_eV": {"r²SCAN+rVV10": 1.3, "HSE06-D3(BJ)": 1.73}, "band_edges_from_the_vacuum_eV": {"r²SCAN+rVV10": {"highest_filled": -4.54, "lowest_empty": -3.24}, "HSE06-D3(BJ)": {"highest_filled": -4.88, "lowest_empty": -3.15}}, "dipole_e_Å": 0.24}, {"state": "the arriving gas", "is": "a molecule of HF", "lengths_Å": {"F82–H83": 0.92}, "stiff_vibrations_per_cm": [4095], "bonded_neighbours_Å": {"F82": "H83 0.92", "H83": "F82 0.92"}, "loewdin_charges_e": {"F82": -0.46, "H83": 0.53, "mean of all atoms": 0.04}, "homo_lumo_gap_eV": {"r²SCAN+rVV10": 9.73, "HSE06-D3(BJ)": 10.74}}, {"state": "the path's start", "is": "a minimum", "energy_eV": -0.8, "lengths_Å": {"Si46–F82": 3.51, "O64–H83": 1.42, "F82–H83": 1.0, "Si46–O64": 1.72}, "stiff_vibrations_per_cm": [2554, 3731], "bonded_neighbours_Å": {"Si46": "O64 1.72, Si43 2.34, Si37 2.35, Si45 2.35", "O64": "H65 0.97, Si46 1.72", "F82": "H83 1.00", "H83": "F82 1.00"}, "loewdin_charges_e": {"Si46": 0.56, "O64": -0.7, "F82": -0.48, "H83": 0.45, "mean of all atoms": 0.04}, "gap_eV": {"r²SCAN+rVV10": 1.29, "HSE06-D3(BJ)": 1.73}, "dipole_e_Å": 0.05}, {"state": "the saddle", "is": "a saddle", "energy_eV": 0.01, "lengths_Å": {"Si46–F82": 2.23, "O64–H83": 0.99, "F82–H83": 1.68, "Si46–O64": 1.83}, "angles_deg": {"H83–F82–Si46": 69, "O64–Si46–F82": 68, "F82–H83–O64": 117, "Si46–O64–H83": 103}, "imaginary_wavenumber_per_cm": 223, "stiff_vibrations_per_cm": [1520, 2844, 3400], "bonded_neighbours_Å": {"Si46": "O64 1.83, F82 2.23, Si37 2.34, Si45 2.37, Si43 2.39", "O64": "H83 0.99, H65 1.01, Si46 1.83", "F82": "Si46 2.23", "H83": "O64 0.99"}, "loewdin_charges_e": {"Si46": 0.62, "O64": -0.59, "F82": -0.61, "H83": 0.45, "mean of all atoms": 0.04}, "gap_eV": {"r²SCAN+rVV10": 1.29, "HSE06-D3(BJ)": 1.73}, "dipole_e_Å": 0.2}, {"state": "the path's end", "is": "a minimum", "energy_eV": -0.64, "lengths_Å": {"Si46–F82": 1.62, "O64–H83": 0.97, "F82–H83": 3.36, "Si46–O64": 3.16}, "stiff_vibrations_per_cm": [1647, 3646, 3711], "bonded_neighbours_Å": {"Si46": "F82 1.62, Si45 2.34, Si37 2.36, Si43 2.36", "O64": "H83 0.97, H65 0.97", "F82": "Si46 1.62", "H83": "O64 0.97"}, "loewdin_charges_e": {"Si46": 0.71, "O64": -0.74, "F82": -0.47, "H83": 0.4, "mean of all atoms": 0.04}, "gap_eV": {"r²SCAN+rVV10": 1.31, "HSE06-D3(BJ)": 1.74}, "dipole_e_Å": 0.05}, {"state": "the surface after the step", "is": "a minimum", "lengths_Å": {"Si46–F82": 1.62}, "bonded_neighbours_Å": {"Si46": "F82 1.62, Si45 2.35, Si37 2.35, Si43 2.35", "F82": "Si46 1.62"}, "loewdin_charges_e": {"Si46": 0.69, "F82": -0.48, "mean of all atoms": 0.05}, "gap_eV": {"r²SCAN+rVV10": 1.3, "HSE06-D3(BJ)": 1.73}, "band_edges_from_the_vacuum_eV": {"r²SCAN+rVV10": {"highest_filled": -4.75, "lowest_empty": -3.46}, "HSE06-D3(BJ)": {"highest_filled": -5.1, "lowest_empty": -3.37}}, "dipole_e_Å": 0.11}, {"state": "the leaving gas", "is": "a molecule of H₂O", "lengths_Å": {"O64–H83": 0.96}, "stiff_vibrations_per_cm": [1642, 3810, 3912], "bonded_neighbours_Å": {"O64": "H65 0.96, H83 0.96", "H83": "O64 0.96"}, "loewdin_charges_e": {"O64": -0.73, "H83": 0.43, "mean of all atoms": 0.04}, "homo_lumo_gap_eV": {"r²SCAN+rVV10": 7.22, "HSE06-D3(BJ)": 7.97}}]}, "structures": {"about": "Positions in Å of the reacting groups and the atoms that hold them, with the vacuum along +z. The minima and saddles are r²SCAN+rVV10's. The slab is periodic in its plane, so two bonded atoms may be printed a cell apart.", "the path's start": "Si37 5.79 5.54 13.80; Si43 1.89 5.53 13.72; Si45 3.84 2.20 13.81; Si46 3.82 4.45 14.48; O64 3.74 4.50 16.20; H65 3.45 5.35 16.56; F82 5.55 3.35 17.33; H83 4.78 3.85 16.92", "the saddle": "Si37 5.80 5.55 13.81; Si43 1.96 5.48 13.68; Si45 3.82 2.21 13.85; Si46 3.90 4.45 14.61; O64 3.36 5.05 16.26; H65 2.99 5.99 16.34; F82 5.19 3.66 16.26; H83 4.11 4.80 16.84", "the path's end": "Si37 5.76 5.55 13.88; Si43 1.93 5.55 13.88; Si45 3.85 2.19 13.74; Si46 3.85 4.38 14.59; O64 3.84 6.57 16.87; H65 3.07 7.16 16.96; F82 3.84 3.98 16.16; H83 4.61 7.15 16.96"}, "run_times": ["search for the step's paths with the learned potential PET-MAD and D3(BJ) (83 atoms): 1,769 s on 16 vCPUs (AMD EPYC).", "starts for a second search with the learned potential PET-MAD and D3(BJ) (83 atoms): 263 s on 8 vCPUs (AMD EPYC).", "searches for saddles and their ends with a learned potential, and not DFT (83 atoms): 51 s on one shared H100.", "single points on a second search's paths with the learned potential PET-MAD and D3(BJ) (83 atoms): 170 s on 4 vCPUs (AMD EPYC).", "r²SCAN+rVV10 relaxation, with the learned potential PET-MAD choosing the steps, 10 runs (80 to 83 atoms): 43 to 289 s each on 16 vCPUs (AMD EPYC, Intel Xeon, Intel Xeon 6975P-C).", "r²SCAN+rVV10 single point, with a search for lower electronic states, 13 runs (80 to 83 atoms): 53 to 273 s each on 16 vCPUs (AMD EPYC, Intel Xeon).", "r²SCAN+rVV10 relaxation of a molecule in the DFT code, with the learned potential PET-MAD choosing the steps, 2 runs (2 to 3 atoms): 11 to 38 s each on 8 vCPUs (AMD EPYC, Intel Xeon).", "r²SCAN+rVV10 single point of a molecule in the DFT code, with a search for lower electronic states, 2 runs (2 to 3 atoms): 17 to 34 s each on 8 vCPUs (AMD EPYC, Intel Xeon).", "r²SCAN+rVV10 search for saddles and their ends in the DFT code, with the learned potential PET-MAD choosing the steps (83 atoms): 730 s on 16 vCPUs (Intel Xeon).", "search for the lowest product with the learned potential PET-MAD and D3(BJ) (83 atoms): 223 s on 16 vCPUs (AMD EPYC).", "first guesses at the step's saddles with the learned potential PET-MAD and D3(BJ) (83 atoms): 229 s on 16 vCPUs (AMD EPYC).", "relaxations with a learned potential, and not DFT (80 atoms): 19 s on one shared H100.", "checks of the proposed structures with the learned potential PET-MAD and D3(BJ) (83 atoms): 32 s on 8 vCPUs (Intel Xeon).", "rev-vdW-DF2 single point of a molecule in the DFT code, with a search for lower electronic states, 2 runs (2 to 3 atoms): 9 to 36 s each on 8 vCPUs (AMD EPYC, Intel Xeon).", "RPBE single point of a molecule in the DFT code, with a search for lower electronic states, 2 runs (2 to 3 atoms): 6 to 20 s each on 8 vCPUs (AMD EPYC, Intel Xeon).", "HSE06-D3(BJ) single point of a molecule in the DFT code, with a search for lower electronic states, 2 runs (2 to 3 atoms): 12 to 37 s each on 8 vCPUs (AMD EPYC, Intel Xeon).", "ωB97M-V single point of a molecule in the DFT code, with a search for lower electronic states, 2 runs (2 to 3 atoms): 30 to 106 s each on 8 vCPUs (AMD EPYC, Intel Xeon).", "rev-vdW-DF2 single point, with a search for lower electronic states (81 atoms): 33 s on 16 vCPUs (AMD EPYC).", "RPBE single point, with a search for lower electronic states (81 atoms): 62 s on 16 vCPUs (Intel Xeon).", "HSE06-D3(BJ) single point, with a search for lower electronic states (81 atoms): 483 s on 16 vCPUs (Intel Xeon 6975P-C).", "ωB97M-V single point, with a search for lower electronic states (81 atoms): 1,915 s on 16 vCPUs (Intel Xeon).", "rev-vdW-DF2 single points on 4 structures in the DFT code, with a search for lower electronic states (83 atoms): 533 s on 16 vCPUs (Intel Xeon).", "RPBE single points on 4 structures in the DFT code, with a search for lower electronic states (83 atoms): 267 s on 16 vCPUs (Intel Xeon).", "HSE06-D3(BJ) single points on 4 structures in the DFT code, with a search for lower electronic states (83 atoms): 1,092 s on 16 vCPUs (AMD EPYC 9R45).", "ωB97M-V single points on 4 structures in the DFT code, with a search for lower electronic states (83 atoms): 15,568 s on 16 vCPUs (Intel Xeon).", "r²SCAN+rVV10 force constants by finite differences in the DFT code, 5 runs (80 to 83 atoms): 220 to 1,062 s each on 16 vCPUs (AMD EPYC, Intel Xeon).", "r²SCAN+rVV10 force constants by finite differences in the DFT code, 2 runs (2 to 3 atoms): 25 to 108 s each on 8 vCPUs (AMD EPYC, Intel Xeon).", "single points of a molecule or a capped cluster in HSE06-D3(BJ), ωB97M-V, r²SCAN+rVV10, in a triple-zeta basis, in the DFT code, 7 runs (2 to 17 atoms): 3 to 14 s each on 8 vCPUs (AMD EPYC).", "CCSD(T) of a molecule or a capped cluster in a triple-zeta basis, with MP2 in a quadruple-zeta one, in the DFT code, 4 runs (2 to 15 atoms): 4 to 30 s each on 8 vCPUs (AMD EPYC).", "CCSD(T) of a molecule or a capped cluster in a triple-zeta basis, with MP2 in a quadruple-zeta one, in the DFT code, 3 runs (17 atoms): 44 to 90 s each on 16 vCPUs (AMD EPYC, Intel Xeon)."]}